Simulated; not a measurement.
{"formula": "CaTe", "space_group": "Fm-3m", "property": "the band gap in LAK, TASK, mTASK or HLE17, semilocal stand-ins for a hybrid", "method": {"name": "a meta-GGA made for gaps, starting from the crystal as relaxed in r²SCAN+rVV10", "program": "VASP 6.6.1", "settings": {"functional": "TASK"}, "run_in": "TASK", "in_general": "Each meta-GGA is self-consistent on the ground state's structure and magnetic order, without spin–orbit coupling. In our tests against measured gaps, mean errors for s–p semiconductors and wide-gap insulators were: TASK +0.1 and −0.5 eV, mTASK +0.4 and +0.5, LAK −0.2 and −2.4, HLE17 −0.3 and −1.7, and r²SCAN −0.6 and −2.5. All were low for oxides with empty d shells, and TASK averaged −0.7 in oxides and fluorides. VASP gives the levels, and our own scripts find the band edges. Any check in GPAW calls Libxc through a wrapper of our own for LAK and HLE17, and makes some of its PAW files afresh."}, "structure": {"cell": {"a": 6.348}, "sites": [["Ca", "4a", 0, 0, 0], ["Te", "4b", 0.5, 0.5, 0.5]], "relaxed_in": "r²SCAN+rVV10", "starting_structure": "a measured one from the Crystallography Open Database"}, "values": {"band_gap_in_TASK_in_eV": 2.73, "excess_of_the_least_direct_gap_over_the_band_gap_in_TASK_in_eV": 1.14}, "notes_on_the_results": {"notes": ["Band gap in TASK, by VASP, on the structure that r²SCAN+rVV10 gave: 2.73 eV, indirect, from Γ to X. The least direct gap is 3.88 eV, at X.", "Band gap in r²SCAN+rVV10 itself, by our DFT code in the ground state: 1.88 eV, indirect, from Γ to X."]}, "run_times": {"this_calculation": ["VASP, TASK ground state and band-edge search (2 atoms, 5×5×5 k-mesh): 48 s on 16 vCPUs (AMD EPYC)."]}}